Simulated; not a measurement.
{"formula": "Rb2PbO3", "space_group": "Cmc2_1", "property": "electronic permittivity and Born charges", "method": {"name": "HSE06 perturbation theory, with the ions held, on the structure from r²SCAN", "program": "dft", "known_error": "In our tests of HSE06 on 19 crystals without moments, the electronic permittivity was typically 2% from the measured one, and at worst 35% too low."}, "notes": ["The indices and the reflectance, at normal incidence, hold well below the gap and above the vibrations, and the polarisability is by Clausius and Mossotti's relation. A single permittivity is a mean over directions, and the single index and the reflectance follow from the mean electronic permittivity. The principal indices are listed lowest first, and the birefringence is their spread.", "Tensors have x along a and y in the plane of a and b, and a Born tensor is that of the atom at its site's listed position, with a row for each direction of the field. An element's sites are numbered in the structure's order.", "The structure's stability wasn't tested in HSE06.", "The values leave out spin–orbit coupling.", "The remaining notes are on the crystal's structure and ground state.", "The gap in r²SCAN is typically 20 to 30% too narrow, by our tests."], "values": {"electronic_permittivity": 3.28, "refractive_index": 1.81, "principal_refractive_indices": [1.721, 1.78, 1.928], "birefringence": 0.207, "reflectance_below_the_gap": 0.083, "electronic_polarisability_Å3_per_formula_unit": 12.6, "electronic_permittivity_tensor": [[2.96, 0, 0], [0, 3.17, 0], [0, 0, 3.72]], "born_charges_e": [{"site": "Rb", "mean": 1.26, "tensor": [[1.33, -0.16, -0.02], [-0.04, 1.3, 0.09], [-0.07, -0.02, 1.15]]}, {"site": "Pb", "mean": 3.33, "tensor": [[2.37, 0, 0], [0, 2.91, 0.06], [0, -0.26, 4.7]]}, {"site": "O1", "mean": -1.82, "tensor": [[-1.43, 0, 0], [0, -2.38, -0.12], [0, 0.06, -1.65]]}, {"site": "O2", "mean": -2.01, "tensor": [[-1.79, -0.1, -0.04], [-0.11, -1.57, 0.33], [-0.03, 0.51, -2.68]]}]}, "structure": {"cell": {"a": 10.932, "b": 7.411, "c": 6.048}, "sites": [["Rb", "8b", 0.1621, 0.1428, 0], ["Pb", "4a", 0, 0.4068, 0.4739], ["O", "4a", 0, 0.139, 0.4011], ["O", "8b", 0.1295, 0.5216, 0.2341]], "relaxed_in": "r²SCAN", "starting_structure": "a measured one from the Crystallography Open Database"}, "ground_state": {"method": "r²SCAN", "program": "dft", "energy_above_hull_meV_per_atom": 0, "magnetic_order": "none"}, "run_times": {"this_property": ["HSE06 single point (12 atoms, 3×3×3 k-mesh): 15 s on 16 vCPUs (AMD EPYC).", "HSE06 DFPT permittivity and Born charges with their ground state (12 atoms, 3×3×3 k-mesh, further k-points of its own for the field's response): 2.8 min on 16 vCPUs (Intel Xeon).", "Together these used 49 vCPU-minutes."]}}